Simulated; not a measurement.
{"formula": "Ba5Ho8Mn4O21", "space_group": "I4/m", "property": "lattice thermal conductivity", "of": {"temperature_K": 600}, "method": {"name": "the phonons' Boltzmann equation with three-phonon, four-phonon and isotope scattering but none by spins, and wave-like tunnelling between branches, on forces from r²SCAN+U", "program": "Our DFT code, phono3py 4.13 and FourPhonon 1.3, with our own scripts for the force constants", "known_error": "Our test against measurement left out runs that failed such a check."}, "notes": ["An element's sites are numbered in the order in which the structure lists them.", "Wavevectors q are in the reciprocal axes of the conventional cell.", "Our tests of these vibrations against measurement had no crystal with a partly filled 4f shell in the core.", "The remaining notes are on the crystal's structure and ground state.", "Ho is calculated as trivalent, with its 4f electrons held in the core, so their moment and levels are left out. Its PAW file is pslibrary's, regenerated with an added f projector that was set by agreement with VASP.", "In our tests on oxides of divalent Mn or Ni, the gap in r²SCAN with a U was mostly too narrow, by up to 1.8 eV.", "r²SCAN+U can choose the wrong magnetic order, or give one to a crystal that really has none."], "caution": "Some of these results are doubtful; see the notes after them.", "structure": {"cell": {"a": 13.805, "c": 5.724}, "sites": [["Ba", "2a", 0, 0, 0], ["Ba", "8h", 0.1396, 0.4649, 0], ["Ho", "8h", 0.1699, 0.7521, 0], ["Ho", "8h", 0.3583, 0.5887, 0], ["Mn", "8h", 0.04, 0.2485, 0], ["O", "2b", 0, 0, 0.5], ["O", "8h", 0.0395, 0.6278, 0], ["O", "16i", 0.0489, 0.8227, 0.252], ["O", "16i", 0.1493, 0.2568, 0.2513]], "relaxed_in": "r²SCAN+U (U = 1.7 eV on Mn)", "starting_structure": "a measured one from the Crystallography Open Database"}, "values": {"conductivity_W_per_m_K": null}, "ground_state": {"method": "r²SCAN+U", "program": "our DFT code", "energy_above_hull_meV_per_atom": 0, "magnetic_order_without_4f_moments": "antiferromagnetic"}, "notes_on_the_results": {"notes": ["The conductivity isn't settled, since the mesh of phonons is too coarse for it.", "The solution itself came to 1.88 W/(m K), as a mean over directions. That and the figures below may be far off, and count as no values. The force constants were fitted to the forces in 20 randomly displaced supercells, with Born charges found by perturbation theory in our DFT code with PBEsol+U, on the crystal as relaxed in that, with a U of 3.9 eV on Mn.", "By direction, the solution came to 1.70 W/(m K) in the plane of a and b, and 2.24 along c.", "The forces are those of the antiferromagnetic state that was calculated, at 0 K. Its spins then have less symmetry than the crystal, so the fit averages the force constants over their domains, and misses the harmonic forces by 0.3%. Heat that the spins carry is left out, and so is their scattering of phonons. That scattering would lower the lattice's part, above all where the spins are disordered. In our test at 300 K, MnF₂, MnO and MnTe, and NiO and Fe₂O₃ with a U, came out at 0.7 to 1.4 times their measured conductivities, but Cr₂O₃ at 3.4 times.", "The heat capacity is 2.76 MJ/(m³ K). In displacements as large as classical thermal motion's, the cubic forces are 21% of the harmonic ones. The strongest bonds set that figure, which says little of a loosely held atom. Over all the modes, most of which carry little heat, the phonons' widths are on average 6.5% of their frequencies. Four-phonon collisions make 11% of the scattering of those that carry the heat.", "Half of the heat is carried by phonons below 46 cm⁻¹, and nine tenths below 171, in a spectrum that reaches 617. Half is carried by free paths of over 22 nm, in modes that hold 0.39% of the heat capacity. Half is carried by phonons that are faster than 2.6 km/s, and half by those that live longer than 6.6 ps. These medians follow whichever modes still carry the heat, so more scattering can raise them.", "By frequency, in steps of 50 cm⁻¹ from zero, the shares of the heat are 56, 29, 4, 2, 2, 1 and 2%, with 4% above 350. By branch, counted from the lowest at each wavevector, the first 6 carry 21, 26, 26, 5, 2 and 1%, and the other 108 together 20%.", "These are the 8 modes with the largest shares of the heat on this mesh of 126 wavevectors, each with its number of equivalent wavevectors, its frequency, speed and lifetime, and their joint share: branch 3 at q = (1/3, 0, 0), ×4, 42 cm⁻¹, 5.0 km/s, 13 ps, 11.7%; branch 2 at q = (1/3, 0, 1/7), ×8, 37 cm⁻¹, 3.0 km/s, 12 ps, 6.5%; branch 3 at q = (0, 0, 1/7), ×2, 49 cm⁻¹, 5.5 km/s, 10 ps, 6.1%; branch 3 at q = (1/3, 0, 1/7), ×8, 58 cm⁻¹, 4.5 km/s, 4.8 ps, 6.1%; branch 1 at q = (1/3, 0, 0), ×4, 20 cm⁻¹, 2.5 km/s, 19 ps, 4.1%; branch 2 at q = (1/3, 0, 0), ×4, 22 cm⁻¹, 2.7 km/s, 15 ps, 4.0%; branch 2 at q = (1/3, 1/3, 0), ×4, 33 cm⁻¹, 2.7 km/s, 17 ps, 3.9%; branch 1 at q = (1/3, 0, 1/7), ×8, 30 cm⁻¹, 2.5 km/s, 9.0 ps, 3.5%. The modes nearest Γ also stand for the longer waves that the mesh misses, so their shares, and those of the lowest frequencies, depend on the mesh.", "It would be 8% higher without four-phonon scattering, the same with one isotope of each element, and the same by relaxation times, which treat every collision as resisting the flow. Tunnelling between modes gives 36% of it, or 0.67 W/(m K), which is left out of the shares of the heat above. Our own correction for the longest sound waves, which phono3py's mesh samples poorly, gives 14% of the conductivity. In grains of 100 nm, whose walls scatter every phonon, it is 1.60 W/(m K), or 85% as much. That includes 0.68 W/(m K) of tunnelling, which was calculated again with the walls' scattering added to the modes' widths. Of the heat in those grains, tunnelling aside, half is carried below 51 cm⁻¹ and nine tenths below 213, and the lowest three branches carry 66%. With tunnelling, the conductivity within such a grain is 1.42 W/(m K) along a, 1.42 along b and 1.96 along c. Tunnelling isn't calculated again for the mean values without four-phonon scattering and with one isotope of each element, but is held at 0.67 W/(m K).", "By the fitted force constants, the lowest optical mode at Γ is 68 cm⁻¹, moving the atoms mostly along c, with 84% of its kinetic energy on Ho (58% on Ho1 and 26% on Ho2) and 11% on O; and the lowest mode of the waves that double the cell, at q = (1/2, 1/2, 0), is 38 cm⁻¹, moving the atoms mostly along c, with 58% of its kinetic energy on Ho (32% on Ho2 and 26% on Ho1), 20% on Ba (11% on Ba2) and 13% on O. Under 40 cm⁻¹ the fit can be off by tens of cm⁻¹, and can hide a weak instability. A mode can be low because its atoms are heavy, so these shares needn't show which atom is held most loosely.", "At 600 K its phonons are strongly damped. Heat then also shifts their frequencies, which is left out, and can change the value by a third or more. The 4f levels of Ho, which scatter phonons and hold heat in a real crystal, are left out.", "A separate calculation of its harmonic spectrum, by frozen waves, found no imaginary mode at its own wavevectors.", "The remaining notes are on the crystal's structure and ground state.", "In rougher runs, whose k-points may differ, another magnetic order lies only 2.2 meV per Mn above the one that is given, and has a gap in r²SCAN+U that is about 0.3 eV narrower."]}, "run_times": {"this_property": ["Drawing of randomly displaced supercells: 5 s on 4 vCPUs (AMD EPYC).", "Our DFT code, r²SCAN+U single point, 24 runs (spin-polarised): from 60 s (304 atoms, 1 k-point) to 8.7 min (380 atoms, 2 k-points) on 16 vCPUs, summing to 73 min.", "Our DFT code, PBEsol+U single point (76 atoms, 12 k-points, spin-polarised): 59 s on 16 vCPUs (Intel Xeon).", "Our DFT code, PBEsol+U single point (76 atoms, 48 k-points, spin-polarised): 3.5 min on 32 vCPUs (Intel Xeon).", "Our DFT code, PBEsol+U relaxation (76 atoms, 12 k-points, spin-polarised, 8 steps): 4.6 min on 16 vCPUs (AMD EPYC).", "Our DFT code, PBEsol+U single point with band energies, 2 runs (76 atoms, 48 k-points, spin-polarised): 7.3 min (bands at 52 k-points) and 7.7 min (bands at 49 k-points) on 16 vCPUs (AMD EPYC).", "Our DFT code, PBEsol+U DFPT permittivity and Born charges with their ground state (76 atoms, 18 k-points, 32-point k-mesh for the field's response in a reduced basis, spin-polarised): 54 min on 32 vCPUs (Intel Xeon).", "phono3py and FourPhonon, phonon Boltzmann transport with three-phonon scattering and randomly sampled four-phonon processes, after a fit of force constants to given forces (38 atoms, 126 three-phonon q-points): 6.3 min on 16 vCPUs (AMD EPYC).", "Together these used 57 vCPU-hours."]}}